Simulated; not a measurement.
{"formula": "AcMg2H7", "space_group": "P4_12_12", "property": "relaxed structure and formation energy", "method": {"name": "r²SCAN", "program": "dft", "known_error": "On compounds other than oxides and halides in our tests, it missed measured formation enthalpies by 0.06 eV per atom and volumes by 1.6% on average."}, "notes": ["A learned potential took the relaxation's first steps, and DFT finished it. No distortion of lower symmetry was looked for, except any that an order of spins or orbitals brings, so the crystal may be unstable against one.", "The values with spin–orbit coupling rest on a further run, with no atom moved. All the others leave it out.", "The hull is built from a list of measured and predicted phases of these elements, in the same method. Most of those were relaxed by a learned potential and then loosely by DFT, which in a few left the potential's cell as it was.", "The formation energy leaves out zero-point energy, which matters with so much hydrogen.", "A label such as H1 counts that element's sites, in the structure's order.", "The formation energy is relative to fcc Ac, hcp Mg and H₂ molecules.", "Our list of phases has no other structure of this formula, so none was compared.", "Actinium has no stable isotope, so this crystal is radioactive.", "The gap in r²SCAN is typically 20 to 30% too narrow, by our tests."], "structure": {"cell": {"a": 6.467, "c": 9.808}, "sites": [["Ac", "4a", 0.2291, 0.2291, 0], ["Mg", "8b", 0.0173, 0.7372, 0.8977], ["H", "4a", 0.7372, 0.7372, 0], ["H", "8b", 0.0244, 0.9647, 0.1207], ["H", "8b", 0.0537, 0.5621, 0.0739], ["H", "8b", 0.1755, 0.7067, 0.5088]], "relaxed_in": "r²SCAN", "before_relaxation": {"source": "a guess, made by putting other elements into another crystal's structure, and relaxing or resizing it with learned potentials", "space_group": "P4_12_12", "cell": {"a": 6.484, "c": 9.785}, "sites": [["Ac", "4a", 0.2275, 0.2275, 0], ["Mg", "8b", 0.02, 0.7342, 0.9005], ["H", "4a", 0.7331, 0.7331, 0], ["H", "8b", 0.0191, 0.9611, 0.1201], ["H", "8b", 0.0511, 0.5618, 0.0737], ["H", "8b", 0.1812, 0.7046, 0.5092]]}}, "values": {"formation_energy_eV_per_atom": -0.425, "energy_above_hull_meV_per_atom": 4, "cohesive_energy_eV_per_atom": 2.75, "band_gap_eV": 3.21, "gap_is_direct": false, "least_direct_gap_eV": 3.61, "density_g_per_cm3": 4.58, "volume_Å3_per_atom": 10.26, "magnetic_order": "none", "formation_energy_with_spin_orbit_eV_per_atom": -0.424, "band_gap_with_spin_orbit_eV": 3.13, "least_direct_gap_with_spin_orbit_eV": 3.52, "dimensions_of_bonding": 3, "is_polar": false, "nearest_neighbours_Å": {"Mg–H": 1.9, "Ac–H": 2.47}, "neighbours": {"Ac": "12 H at 2.47 to 2.65 Å", "Mg": "7 H at 1.90 to 2.08 Å", "H1": "4 Mg (2 at 2.04 and 2 at 2.07 Å)", "H2": "1 Mg at 1.90 Å and 2 Ac at 2.47 and 2.54 Å", "H3": "2 Mg at 2.04 and 2.08 Å (106° apart) and 2 Ac at 2.47 and 2.54 Å", "H4": "2 Mg at 2.03 and 2.08 Å (105° apart) and 2 Ac at 2.62 and 2.65 Å"}, "shortest_distances_of_other_pairs_Å": {"Mg–Mg": 3.25, "Ac–Mg": 3.61}, "lowest_mixture_of_other_formulas": [{"formula": "MgH2", "space_group": "P4_2/mnm", "share_of_atoms": 0.6, "formation_energy_eV_per_atom": -0.265, "structure_is_from": "the Materials Project"}, {"formula": "AcH3", "space_group": "Fm-3m", "share_of_atoms": 0.4, "formation_energy_eV_per_atom": -0.675, "structure_is_from": "the Materials Project"}], "energy_above_that_mixture_meV_per_atom": 4}, "notes_on_the_results": {"notes": ["Through its 12 H, Ac shares faces with 4 Ac, edges with 8 Mg, and corners with 4 Mg. Through its 7 H, Mg shares edges with 4 Ac and 4 Mg, and corners with 2 Ac and 2 Mg.", "The relaxed crystal is itself among the listed phases, one built by analogy with a form of LaMg₂H₇.", "No moments survive from a start with parallel spins.", "The band gap is indirect, from a point near k = (0, 0, 0.17) to a point near k = (0.4, 0.4, 0.22). The least direct gap lies at a point near k = (0, 0, 0.33). Here k is in the reciprocal axes of the conventional cell."]}, "run_times": {"relaxation_and_ground_state": ["The learned potential PET-MAD, first guess at the structure, which DFT may not use (40 atoms): 13 s on 4 vCPUs (Intel Xeon).", "r²SCAN single point, 2 runs (40 atoms): 26 s (96 k-points) and 37 s (36 k-points, spin-polarised) on 16 vCPUs (Intel Xeon).", "r²SCAN single point (40 atoms, 18 k-points): 13 s on 4 vCPUs (Intel Xeon).", "r²SCAN relaxation (40 atoms, 36 k-points, 8 steps): 72 s on 16 vCPUs (Intel Xeon).", "r²SCAN single point with band energies, 3 runs (40 atoms, 36 k-points): from 21 s (bands at 11 k-points) to 38 s (bands at 43 k-points) on 16 vCPUs (Intel Xeon), summing to 94 s.", "r²SCAN+SOC single point with band energies (40 atoms, 18 k-points, bands at 14 k-points): 90 s on 16 vCPUs (Intel Xeon).", "Together these used 87 vCPU-minutes."]}}